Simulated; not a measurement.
{"formula": "Ta2AlC", "space_group": "P6_3/mmc", "property": "relaxed structure and ground state", "method": {"name": "HSEsol", "program": "dft", "in_general": "The crystal is relaxed with density functional theory in a plane-wave PAW code, using HSEsol, a hybrid of PBEsol with a quarter of exact exchange at short range, with spin. DFT starts from a learned potential's guess (PET-MAD or PET-OMat) where that lies near the starting structure, and from the starting structure too where the guess goes far. A few collinear magnetic orders are tried wherever a moment survives, and the relaxation keeps the starting symmetry unless such an order lowers it. All this is at 0 K, for perfectly ordered crystals, without zero-point energy, spin–orbit coupling, a Hubbard U or long-range dispersion forces. Here r²SCAN relaxes each crystal first and searches its magnetic orders. HSEsol then relaxes it again on a coarser k-mesh, and its energy is corrected to the usual mesh by the change that r²SCAN shows between the two. In HSE06, where we tested it, that leaves an error of about 2 meV per atom in an insulator, and up to 20 in a metal. Where both functionals give a crystal no moments and a gap of over 0.15 eV, and r²SCAN shows that the coarser mesh displaces its structure, that is corrected in the same way.", "caveats": ["HSEsol keeps HSE06's screening length, which HSE06's authors chose partly by its agreement with 13 solids' measured band gaps."]}, "notes": ["HSEsol began from r²SCAN's result, and ran on a coarser k-mesh. Its energy is corrected to the usual mesh by the change that r²SCAN shows between the two, which in a metal leaves it uncertain by 5 to 20 meV per atom."], "structure": {"cell": {"a": 3.064, "c": 13.791}, "sites": [["Ta", "4f", "1/3", "2/3", 0.5896], ["Al", "2c", "1/3", "2/3", 0.25], ["C", "2a", 0, 0, 0]], "relaxed_in": "HSEsol", "starting_structure": "a calculated one from the Materials Project", "before_relaxation": {"space_group": "P6_3/mmc", "cell": {"a": 3.08, "c": 13.933}, "sites": [["Ta", "4f", "1/3", "2/3", 0.5899], ["Al", "2c", "1/3", "2/3", 0.25], ["C", "2a", 0, 0, 0]]}}, "values": {"volume_Å3_per_atom": 14.02, "density_g_per_cm3": 11.87, "formation_energy_eV_per_atom": -0.672, "band_gap_eV": 0.0, "magnetic_order": "none"}, "notes_on_the_results": {"notes": ["Relaxed Ta₂AlC: space group P6_3/mmc, 8 atoms in the primitive cell, 14.02 Å³ per atom, 11.87 g/cm³", "Neighbours: Ta has 3 C at 2.16 Å, 3 Al at 2.83 Å and 9 Ta (3 at 3.04 and 6 at 3.06 Å). Al has 6 Ta at 2.83 Å and 6 Al at 3.06 Å [anticuboctahedron]. C has 6 Ta at 2.16 Å [CTa₆ octahedron].", "Formation energy: −0.672 eV per atom, from bcc Ta (space group Im-3m), fcc Al (space group Fm-3m) and graphite (space group P6_3/mmc).", "Magnetism: no moments. No lower state with moments came from a search in r²SCAN, or from a start with high spins in HSEsol.", "r²SCAN had relaxed the crystal to 14.26 Å³ per atom.", "Band gap (HSEsol): none, so it is a metal."]}, "run_times": {"this_calculation": ["r²SCAN single point, 7 runs (8 atoms): from 3 s (128 k-points, spin-polarised) to 11 s (432 k-points, spin-polarised, light settings) on 4 vCPUs, summing to 38 s.", "r²SCAN relaxation, 2 runs (8 atoms): 10 s (432 k-points, 5 steps) and 12 s (1,024 k-points, 4 steps) on 4 vCPUs.", "HSEsol single point, 3 runs (8 atoms, 128 k-points): from 14 s to 36 s (spin-polarised) on 16 vCPUs (AMD EPYC), summing to 74 s.", "HSEsol relaxation (8 atoms, 128 k-points, 5 steps): 49 s on 16 vCPUs (AMD EPYC).", "Together these used 37 vCPU-minutes."]}}